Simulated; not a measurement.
{"fragment": "AlI3", "formula": "AlI3", "covered_by": "(Cp)*, 6 in the cell, or 3.7 a nm²", "abbreviations": {"Cp": "cyclopentadienyl, C5H5"}, "face": "NiAl(110)", "about": "Part of a network of reactions for the thermal atomic layer deposition of NiAl on itself. The slab was cut from the crystal at rev-vdW-DF2's lattice (a = 2.881 Å), and is 6.2 Å thick, with its lowest 50% of atoms held and Al and Ni outermost. In rev-vdW-DF2 it had the lowest surface energy of 8 endings of 5 low-index faces that aren't polar, each in its smallest cell, at chemical potentials midway between those of the film's equilibria with its two neighbouring solids. In rev-vdW-DF2's tests of this slab with Cl, CO and an adatom, a finer k-mesh than the energies' moved an energy of adsorption by up to 0.02 eV (1.2%), a wider cell (where the site was the same) by 0.01 eV (1.1%), and more held layers by 0.04 eV (2.9%), where the percentages are of those energies' mean size.", "method": "Plane-wave PAW DFT in our DFT code. rev-vdW-DF2 made the structures and vibrations, from starts that learned potentials proposed, and r²SCAN+rVV10, optB88-vdW and RPBE are single points on those structures. optB88-vdW is close kin to rev-vdW-DF2, so their agreement shows little. RPBE has no dispersion, so it binds large fragments too weakly, to the slab and to each other. A star marks what is adsorbed. Energies are electronic, with no zero-point energy unless they say so. PET-MAD ran with D3 dispersion. The slab is Al56Ni56, with its lowest 56 atoms held, in a cell of 1.64 nm² by 25 Å, with a dipole correction. Its k-mesh is 2×2 shifted for structures and 3×3 for energies, which are extrapolated from a Gaussian smearing of 0.2 eV. Each energy had a search for lower electronic states. rev-vdW-DF2's also tested for a magnet, and the other methods have spin only where it found one. In a bond or a structure the slab's atoms are marked (s) and the layer's (l), and z is from the slab's highest atom under the layer alone. Atoms count as bonded within 1.22 times the sum of their covalent radii plus 0.1 Å, and hollows of different stacking aren't told apart. Wavenumbers are with the slab held still, so by the reduced mass the stretch of a bond to one of its atoms is too low, by up to about half where that atom is much the lighter. The layer is held still too, so the stretch of a heavy atom's bond to one of its light atoms can be several times too low. The layer's copies are spectators, and whatever the equation names is added to them. Every structure has that same count, which stay whole on the slab but are arranged anew, and its energy is taken against the layer alone, as its own search arranged it, which needn't be the lowest way. What is added can squeeze the spectators into the rest of a small cell, which can cost more than on a wide face at this coverage. Only a metal atom that is added, bare or in a complex, may bond to spectators, and not if one of its ligands is their like. Any other bond to one counts as another species, and so as another step. Whether such a layer would form, or last at a process's temperature, isn't tested here.", "the_layer_alone_in_rev-vdW-DF2": {"copies_by_their_bonds": {"C to 1 Al (×2); C to 1 Ni": 3, "C to 1 Al; C to 1 Ni": 2, "C to 1 Al (×2); C to 1 Al and 1 Ni": 1}}, "known_errors": ["Against 9 binding energies of H, O and small molecules on Ru, Rh and Ir, derived from measurements, the mean absolute error was 0.33 eV (29% of the mean size) in rev-vdW-DF2, 0.49 (43%) in r²SCAN+rVV10, 0.33 (29%) in optB88-vdW and 0.29 (25%) in RPBE. In rev-vdW-DF2, all of them were too strong. RPBE's error is mostly that of NH₃ and two alkanes, which it binds too weakly or not at all. In rev-vdW-DF2, 7 differences between them of over 0.2 eV (0.61 on average) were 25% off, and 100% had the right sign. So rev-vdW-DF2 missed our pass mark (0.2 eV and 25%, with differences under 50% off and 85% right in sign). Trends between faces are barely tested. No measured case had a halogen, a precursor or a large ligand, or was on Mo or a compound.", "In all 26 whole reactions that were checked against tabulated enthalpies (of metal halides, carbonyls and RuO₄), all four methods put the way from the gaseous precursor to the film too far uphill, by a mean 1.6 to 1.9 eV a molecule (47% to 57% of the mean size). Their spread doesn't show this error, and how it's shared among the steps is unknown.", "That check is of clean faces. Among spectators only two values were checked, water's binding among O on Ru and CO's barrier to burning among O on Rh (with 0.44 of a layer, against the measured 0.5), and the mean absolute error was 0.18 eV (20% of the mean size) in rev-vdW-DF2, 0.33 (37%) in r²SCAN+rVV10, 0.18 (21%) in optB88-vdW and 0.27 (30%) in RPBE. These are too few for a pass.", "A lower arrangement may exist. A fragment that is no step's reactant has seldom had such a start.", "Of 161 random states and tops on covered faces, a search twice as long from another seed found one lower by over 0.1 eV for 29 (18%), by 1.12 eV at most, and only a higher one for 25. It found one for 1 of the 2 that had none.", "In 14 random cases with no spin in the narrower cells, VASP's r²SCAN+rVV10 gave the saddles' heights over their two ends within 0.008 eV of this program's on average (1.0% of their mean size), and 0.04 eV at worst."], "search": "The learned potential PET-MAD relaxed 56 starts, and then 48 changes to the lowest. The starts brought the free molecule down onto the layer or into a hole in it, or took its poses from the clean face, so a lower form may lie behind a barrier. Some were set aside, as a spectator rose out of contact with the slab (18 starts); it broke up (3 starts); two spectators came within bonding distance (2 starts). Another learned potential relaxed the lowest again. DFT relaxed 5 of the proposed structures.", "reaction": "AlI3(g) → AlI3*", "its_energy_eV": {"covered": {"rev-vdW-DF2": -1.46, "r²SCAN+rVV10": -1.53, "optB88-vdW": -1.7, "RPBE": -0.34, "range": "1.36 eV, 108% of their mean size (0.24 eV without RPBE)", "signs": "agree"}, "clean": {"rev-vdW-DF2": -2.06, "r²SCAN+rVV10": -2.22, "optB88-vdW": -2.06, "RPBE": -0.83}}, "rise_from_the_clean_face_eV": {"rev-vdW-DF2": 0.6, "r²SCAN+rVV10": 0.69, "optB88-vdW": 0.36, "RPBE": 0.5, "range": "0.33 eV, 61% of their mean size (0.33 eV without RPBE)", "signs": "agree"}, "in_rev-vdW-DF2": {"bonded": "no bond to the slab; Al to a spectator's C", "bonded_on_the_clean_face": "Al to 2 Al and 1 Ni; I to 1 Al (×2); I to 1 Ni", "bonds_to_the_slab_Å": "none, and the nearest contact is 3.65 Å", "own_bonds_Å": {"Al1–I2": 2.54, "Al1–I3": 2.64, "Al1–I4": 2.52}, "bader_charge_e": 0.0, "bader_charges_e": {"Al1": 2.12, "I2": -0.72, "I3": -0.69, "I4": -0.71}, "work_function_eV": {"the_layer_alone": 3.99, "with_it": 5.06}, "wavenumbers_cm-1": "17 25 30 45 48 53 75 80 125 280 344 373", "to_the_nearest_spectators_Å": ["Al1–C(l) 2.08", "I3–H(l) 3.06", "I3–H(l) 3.09"], "structure_Å": "Al1 0.00 0.00 4.71; I2 2.26 -0.52 5.75; I3 -0.77 -2.23 3.53; I4 -1.76 0.87 6.29; C(l) 0.27 1.24 3.07; H(l) -3.32 -0.53 3.76; H(l) 1.95 -2.85 2.23"}, "notes": ["Some of the clean face's values are from a cell of another width.", "AlI3* is bound differently on the clean face (Al to 2 Al and 1 Ni; I to 1 Al (×2); I to 1 Ni), so the two faces' values are of unlike states."], "doubts": ["Some of these results are doubtful; see the notes after them."], "notes_on_the_results": {"doubts": ["In rev-vdW-DF2 1 of 5 starts of AlI3* didn't stay as they were. The lowest of those bonded to a spectator, or changed or pushed off one, 0.19 eV below the given state, which may be short-lived.", "On PET-MAD 12 of 56 starts of AlI3* broke up, so it may split where it reaches the slab, as most of those starts put it in a ready hole in the layer. Its state is only the lowest that stayed whole.", "On PET-MAD 35 of 112 starts of AlI3* on the clean face broke up, so it may split as it lands. Its state is only the lowest that stayed whole."]}, "run_times": ["a search for a fragment's layers with the learned potential PET-MAD (212 atoms): 7,617 s on 16 vCPUs (AMD EPYC).", "anneals by molecular dynamics, and relaxations with a learned potential, and not DFT (172 atoms): 111 s on one shared H100.", "relaxations with a learned potential, and not DFT, 2 runs (172 to 176 atoms): 2 to 3 s each on one shared H100.", "rev-vdW-DF2 relaxation of a slab in our DFT code, 9 runs (172 to 176 atoms): 369 to 647 s each on 16 vCPUs (AMD EPYC).", "rev-vdW-DF2 single point on a slab in our DFT code, with a search for lower electronic states, 3 runs (172 to 176 atoms): 143 to 488 s each on 16 vCPUs (AMD EPYC, Intel Xeon).", "a search for a fragment's poses with the learned potential PET-MAD (116 atoms): 779 s on 16 vCPUs (AMD EPYC).", "a search for a fragment's poses among spectators with the learned potential PET-MAD (176 atoms): 2,440 s on 16 vCPUs (Intel Xeon).", "r²SCAN+rVV10 single point on a slab in our DFT code, with a search for lower electronic states, 2 runs (172 to 176 atoms): 277 to 473 s each on 16 vCPUs (AMD EPYC, Intel Xeon).", "optB88-vdW single point on a slab in our DFT code, with a search for lower electronic states, 2 runs (172 to 176 atoms): 95 to 124 s each on 16 vCPUs (AMD EPYC, Intel Xeon).", "RPBE single point on a slab in our DFT code, with a search for lower electronic states, 2 runs (172 to 176 atoms): 63 to 76 s each on 16 vCPUs (AMD EPYC).", "rev-vdW-DF2 force constants of an adsorbate by finite differences in our DFT code (176 atoms): 702 s on 16 vCPUs (AMD EPYC)."]}